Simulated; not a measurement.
{"formula": "Zr10Zn3Bi3", "space_group": "P-62m", "property": "electric field gradients and quadrupole couplings", "method": {"name": "r²SCAN", "program": "dft", "known_error": "In our tests on 74 crystals, 83 quadrupole couplings of various elements lay typically 10% from the measured ones, and within 25% four times in five, though small ones can be far off."}, "notes": ["The gradients are for atoms at rest. Vzz is the tensor's principal value of largest size. A coupling is the size of eQVzz/h, for the isotope's tabulated quadrupole moment Q (Stone, IAEA, INDC(NDS)-0833, 2021, and for Bi arXiv:2503.19488). A site's number counts its element's sites in the structure's order. The gradients are calculated with harder PAW data than usual, which can change the gradients at elements other than Bi by about a tenth.", "Spin–orbit coupling is left out, which can move the gradients at and beside Bi. In our tests it moved some heavy elements' by next to nothing, and Bi's in Bi₂Se₃ by over half."], "caution": "Some of these results are doubtful; see the notes after them.", "values": {"sites": {"Zr1": {"Vzz_1e21_V_per_m2": -9.31, "asymmetry": 0.29, "isotope": "91Zr", "quadrupole_coupling_size_MHz": 39.6, "highest_NQR_line_MHz": 11.7}, "Zr2": {"Vzz_1e21_V_per_m2": 2.79, "asymmetry": 0.52, "isotope": "91Zr", "quadrupole_coupling_size_MHz": 11.9, "highest_NQR_line_MHz": 3.4}, "Zr3": {"Vzz_1e21_V_per_m2": 1.06, "asymmetry": 0.0, "isotope": "91Zr", "quadrupole_coupling_size_MHz": 4.53, "highest_NQR_line_MHz": 1.36}, "Zn": {"Vzz_1e21_V_per_m2": 3.33, "asymmetry": 0.48, "isotope": "67Zn", "quadrupole_coupling_size_MHz": 9.82, "highest_NQR_line_MHz": 2.83}, "Bi": {"Vzz_1e21_V_per_m2": 22.6, "asymmetry": 0.69, "Vzz_axis": "along c", "isotope": "209Bi", "quadrupole_coupling_size_MHz": 230, "highest_NQR_line_MHz": 36.9}}}, "structure": {"cell": {"a": 8.391, "c": 5.766}, "sites": [["Zr", "3f", 0.2417, 0, 0], ["Zr", "3g", 0.7641, 0, 0.5], ["Zr", "4h", "1/3", "2/3", 0.2368], ["Zn", "3f", 0.6129, 0, 0], ["Bi", "3g", 0.3982, 0, 0.5]], "relaxed_in": "r²SCAN", "starting_structure": "a calculated one from the Alexandria database"}, "ground_state": {"method": "r²SCAN", "program": "dft", "energy_above_hull_meV_per_atom": 67, "magnetic_order": "none"}, "notes_on_the_results": {"notes": ["By Löwdin's projections, Bi's p orbital along the axis of Vzz holds 1.25 electrons, and the two across it 1.26 each on average. These counts move charge from anions to cations, so they compare only between sites with like neighbours, and to about 0.03 electron. In our tests an imbalance of under 0.2 electron followed the gradient poorly.", "At Zr1, Zr2, Zr3 and Zn, a coarser mesh of k-points may change the gradient by up to a quarter, or by 0.04 × 10²¹ V/m² where it is small."]}, "run_times": {"this_property": ["r²SCAN single point with electric field gradients (16 atoms, 704 k-points, 800 eV cutoff): 85 s on 16 vCPUs (Intel Xeon).", "r²SCAN single point with electric field gradients (16 atoms, 324 k-points, 800 eV cutoff): 3.4 min on 4 vCPUs (Intel Xeon).", "r²SCAN single point (16 atoms, 324 k-points): 77 s on 4 vCPUs (Intel Xeon).", "Together these used 41 vCPU-minutes."]}}